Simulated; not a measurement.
{"formula": "Na3DyCl6", "space_group": "P2_1/c", "property": "point defect", "of": {"defect": "interstitial H"}, "method": {"name": "r²SCAN+rVV10 supercell at one k-point, searched from several starting structures in PBEsol, corrected for its size, and set against HSE06's band edges", "program": "VASP 6.6.1, with our DFT code for the band edges and the permittivity, and pydefect 0.10.1 for the correction", "known_error": "Hydrogen's levels were 0.07 eV from measured ones on average in eight semiconductors, though in wide gaps it came out deep where a shallow state is also seen; formation energies were 0.5 eV off for Schottky and Frenkel pairs, nearly all in halides, and a like calculation of neutral oxygen vacancies was 0.8 eV off."}, "notes": ["Charges from +1 to −1 were calculated, in a supercell of 60 atoms whose images lie 9.9 Å apart. There, at one mean-value k-point, away from Γ, VASP relaxed eleven defect structures with PBEsol, and then, with r²SCAN+rVV10, the best at each charge that the defect held. A relaxation stops, often at its first step in the second functional, once it is predicted to gain under 4 meV more in the first or 8 meV in the second, and that gain is counted. One that runs out of steps may have up to 50 meV left. The size correction (after Kumagai and Oba) uses a static permittivity taken as 7 to 40 by axis. In our DFT code's perturbation theory with r²SCAN a polar vibration is too near zero in frequency to fix the permittivity, and that vibration is taken as real and very soft.", "The competing phases have Dy only as trivalent, so a real phase with another valence could raise the defect's least cost.", "Only its likeliest places were calculated, so a lower one may have been missed. Only the nearest neighbours are listed, so longer bonds may be left out. HSE06 often makes so wide a gap too narrow, by a few tenths of an eV or, in the widest, by over 2 eV, so levels may lie further from one edge or both than is given, and one just inside the true gap may be missed. The edges' error also passes into the formation energies of charged states, and of those with a shallow or localised carrier.", "The remaining notes are on the crystal's structure and ground state.", "Dy is calculated as trivalent, with its 4f electrons held in the core, so their moment and levels are left out. Its PAW file is pslibrary's, regenerated with an added f projector that was set by agreement with VASP.", "The gap in r²SCAN+rVV10 is usually too narrow, but the 4f levels that are left out, above all Pr's and Tb's, can really lie inside a wide gap, and make the real one narrower still."], "structure": {"cell": {"a": 6.7, "b": 7.226, "c": 11.932, "beta": 122.89}, "sites": [["Na", "2a", 0, 0, 0], ["Na", "4e", 0.2077, 0.0882, 0.7418], ["Dy", "2d", 0.5, 0, 0.5], ["Cl", "4e", 0.1114, 0.1802, 0.4313], ["Cl", "4e", 0.2518, 0.6917, 0.4205], ["Cl", "4e", 0.4052, 0.0625, 0.2576]], "relaxed_in": "r²SCAN+rVV10", "starting_structure": "a measured one from the Crystallography Open Database"}, "values": {"host_band_gap_eV": 6.77, "stable_charges": [1, -1], "transition_levels": [{"charges": "+1/-1", "above_valence_band_eV": 3.77, "below_conduction_band_eV": 2.99}], "formation_energy_with_fermi_level_at_valence_band_top_eV": {"+1": -1.41, "0": 3.02, "-1": 6.14}, "formation_energy_with_fermi_level_in_mid_gap_eV": 1.98, "growth_for_these_energies": {"favours_the_defect": "most", "chemical_potentials_from_elements_at_0_K_eV": {"H": -0.71}, "in_equilibrium_with": ["H₂ gas at 1000 K and 1 bar"]}}, "ground_state": {"method": "r²SCAN+rVV10", "program": "our DFT code", "energy_above_hull_meV_per_atom": 7, "magnetic_order_without_4f_moments": "none"}, "notes_on_the_results": {"notes": ["Aligned by the mean electrostatic potential, HSE06's valence-band top lies 0.55 eV below r²SCAN+rVV10's, and its conduction-band bottom 0.29 eV above r²SCAN+rVV10's, whose gap is 5.92 eV with the supercell's settings. The 4f electrons of Dy are held in the core, so any band edge, level or trapping that they would bring is left out. Unless it is said below, a deep level stays put while those edges move, so its depth changes by that edge's shift.", "The level (+1/−1) takes more than one electron at once (negative U), and there the charge 0 lies 0.65 eV higher.", "At a charge of +1, it has 2 Cl at 1.53 to 1.60 Å. At a charge of −1, it has 1 Dy at 2.07 Å and 2 Na at 2.15 to 2.38 Å.", "H₂ is taken as no richer than at 1000 K and 1 bar, and all else is at 0 K. Steam and hydrogen's other gaseous compounds are counted only as solids at 0 K, so in a crystal that hydrogen reduces easily the true formation energy is higher. With the Fermi level less than 1.41 eV above the valence-band top, or less than 0.62 eV below the conduction-band bottom, its energy is below zero, so it would form until it had pushed the Fermi level back."]}, "run_times": {"this_property": ["Our DFT code, r²SCAN single point (20 atoms, 24 k-points): 13 s on 4 vCPUs (Intel Xeon).", "Our DFT code, r²SCAN single point (20 atoms, 90 k-points): 13 s on 16 vCPUs (Intel Xeon).", "Our DFT code, r²SCAN single point with band energies, 2 runs (20 atoms, 24 k-points): 7 s (bands at 51 k-points) and 10 s (bands at 24 k-points) on 16 vCPUs.", "Our DFT code, r²SCAN single point with band energies (20 atoms, 40 k-points, bands at 4 k-points): 23 s on 4 vCPUs (Intel Xeon).", "Our DFT code, HSE06 single point with band energies (20 atoms, 12 k-points, bands at 3 k-points): 85 s on 16 vCPUs (Intel Xeon).", "Our DFT code, r²SCAN DFPT Γ-point phonons, permittivity and Born charges with their ground state (20 atoms, 24 k-points, 96-point k-mesh for the field's response in a reduced basis): 10 min on 16 vCPUs (Intel Xeon).", "pydefect, finite-size charge corrections, 11 runs: 2 to 4 s each on 4 vCPUs (AMD EPYC), summing to 32 s.", "Its runs, timed or not, include those on the perfect crystal, and any on an element, but not those behind its hull of competing phases."]}}